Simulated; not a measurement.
{"step": "Si3H8* → SiH3SiH2* + SiH3*", "covered_by": "acac*, 4 in the cell, or 2.6 a nm²", "abbreviations": {"acac": "acetylacetonate, C5H7O2"}, "face": "CoSi(100)", "about": "Part of a network of reactions for the thermal atomic layer deposition of CoSi on itself. The slab was cut from the crystal at rev-vdW-DF2's lattice (a = 4.419 Å), and is 7.5 Å thick, with its lowest 50% of atoms held and Co and Si outermost. In rev-vdW-DF2 it had the lowest surface energy, by only 1 to 3%, of 29 endings of 6 low-index faces that aren't polar, each in its smallest cell, at chemical potentials midway between those of the film's equilibria with its two neighbouring solids. In rev-vdW-DF2's tests of this slab with Cl, CO and an adatom, a finer k-mesh than the energies' moved an energy of adsorption by up to 0.008 eV (0.5%), a wider cell (where the site was the same) by 0.005 eV (0.3%), and more held layers by 0.01 eV (0.7%), where the percentages are of those energies' mean size. The clean slab has no moment in rev-vdW-DF2, but r²SCAN+rVV10 has a magnetic state that is 20 meV an atom lower, which isn't used.", "method": "Plane-wave PAW DFT in our DFT code. rev-vdW-DF2 made the structures and vibrations, from starts that learned potentials proposed, and r²SCAN+rVV10, optB88-vdW and RPBE are single points on those structures. optB88-vdW is close kin to rev-vdW-DF2, so their agreement shows little. RPBE has no dispersion, so it binds large fragments too weakly, to the slab and to each other. A star marks what is adsorbed. Energies are electronic, with no zero-point energy unless they say so. PET-MAD ran with D3 dispersion. The slab is Co64Si64, with its lowest 64 atoms held, in a cell of 1.56 nm² by 25 Å, with a dipole correction. Its k-mesh is 2×2 shifted for structures and 2×2 shifted for energies, which are extrapolated from a Gaussian smearing of 0.2 eV. Each energy had a search for lower electronic states. rev-vdW-DF2's also tested for a magnet, and the other methods have spin only where it found one. In a bond or a structure the slab's atoms are marked (s) and the layer's (l), and z is from the slab's highest atom under the layer alone. Atoms count as bonded within 1.22 times the sum of their covalent radii plus 0.1 Å, and hollows of different stacking aren't told apart. Wavenumbers are with the slab held still, so by the reduced mass the stretch of a bond to one of its atoms is too low, by up to about half where that atom is much the lighter. The layer is held still too, so the stretch of a heavy atom's bond to one of its light atoms can be several times too low. The layer's copies are spectators, and whatever the equation names is added to them. Every structure has that same count, which stay whole on the slab but are arranged anew, and its energy is taken against the layer alone, as its own search arranged it, which needn't be the lowest way. What is added can squeeze the spectators into the rest of a small cell, which can cost more than on a wide face at this coverage. Only a metal atom that is added, bare or in a complex, may bond to spectators, and not if one of its ligands is their like. Any other bond to one counts as another species, and so as another step. Whether such a layer would form, or last at a process's temperature, isn't tested here. Each reactant and product is at its lowest found, in a cell of its own with the whole layer. But Si3H8* was sought by landing the free molecule, so a lower form may lie behind a barrier. A path may pass through such a form, and the values still count from the given one.", "the_layer_alone_in_rev-vdW-DF2": {"copies_by_their_bonds": {"C to 1 Co (×3); O to 1 Si (×2)": 1, "C to 1 Co (×2); O to 1 Si (×2)": 1, "C to 1 Co; C to 1 Co and 1 Si; O to 1 Si (×2)": 1, "O to 1 Co; O to 1 Si": 1}}, "search": "The learned potential PET-MAD began 18 scans and 40 guesses with the bonds half made, tried tops in 64 further arrangements of the spectators, and refined the lowest. DFT tried 2 of its lowest paths, and a lower one may exist. Moves between sites, of the spectators too, are taken to be faster than the step.", "known_errors": ["Against 15 barriers of small molecules on Ru, Rh, Ir and NiAl, derived from measurements (three are those of functionals that match molecular beams, one of them RPBE), the mean absolute error was 0.41 eV (46% of the mean size) in rev-vdW-DF2, 0.50 (55%) in r²SCAN+rVV10, 0.35 (39%) in optB88-vdW and 0.16 (18%) in RPBE. On average rev-vdW-DF2 put the 7 from the gas 0.56 eV (77%) too low, the 5 splittings on the surface 0.29 eV (31%) too low and the 3 recombinations 0.28 eV (22%) too high. In rev-vdW-DF2, 29 differences between them of over 0.2 eV (0.87 on average) were 58% off, and 86% had the right sign. So rev-vdW-DF2 missed our pass mark (0.2 eV and 25%, with differences under 50% off and 85% right in sign). RPBE met it. Trends between faces are barely tested. No measured case had a halogen, a precursor or a large ligand, or was on Mo or a silicide.", "That check is of clean faces. Among spectators only two values were checked, water's binding among O on Ru and CO's barrier to burning among O on Rh (with 0.44 of a layer, against the measured 0.5), and the mean absolute error was 0.18 eV (20% of the mean size) in rev-vdW-DF2, 0.33 (37%) in r²SCAN+rVV10, 0.18 (21%) in optB88-vdW and 0.27 (30%) in RPBE. These are too few for a pass.", "A lower arrangement may exist. A fragment that is no step's reactant has seldom had such a start.", "Of 161 random states and tops on covered faces, a search twice as long from another seed found one lower by over 0.1 eV for 29 (18%), by 1.12 eV at most, and only a higher one for 25. It found one for 1 of the 2 that had none.", "In 14 random cases with no spin in the narrower cells, VASP's r²SCAN+rVV10 gave the saddles' heights over their two ends within 0.008 eV of this program's on average (1.0% of their mean size), and 0.04 eV at worst."], "outcome": "The top is a saddle that was converged on DFT's forces, with a negative curvature along its mode. DFT relaxations from its two sides gave the structures before and after it. Those could stop at 0.05 eV/Å, so either may be a shelf and no true minimum.", "top_above_the_reactants_eV": {"covered": {"rev-vdW-DF2": 0.98, "r²SCAN+rVV10": 1.09, "optB88-vdW": 1.03, "RPBE": 1.11, "range": "0.13 eV, 12% of their mean size (0.11 eV without RPBE)"}, "clean": {"rev-vdW-DF2": 0.4, "r²SCAN+rVV10": 0.49, "optB88-vdW": 0.37, "RPBE": 0.44}}, "top_above_the_free_molecule_eV": {"covered": {"rev-vdW-DF2": -0.48, "r²SCAN+rVV10": -0.84, "optB88-vdW": -0.38, "RPBE": 0.81, "range": "1.65 eV, 263% of their mean size (0.46 eV without RPBE)", "signs": "differ, but only by RPBE's"}, "clean": {"rev-vdW-DF2": -3.07, "r²SCAN+rVV10": -3.52, "optB88-vdW": -2.78, "RPBE": -1.66}}, "top_above_the_products_eV": {"covered": {"rev-vdW-DF2": 0.77, "r²SCAN+rVV10": 0.69, "optB88-vdW": 0.71, "RPBE": 0.86, "range": "0.17 eV, 22% of their mean size (0.08 eV without RPBE)"}, "clean": {"rev-vdW-DF2": 0.73, "r²SCAN+rVV10": 0.91, "optB88-vdW": 0.56, "RPBE": 0.7}}, "reaction_energy_eV": {"clean": {"rev-vdW-DF2": -0.33, "r²SCAN+rVV10": -0.43, "optB88-vdW": -0.19, "RPBE": -0.26}}, "rise_of_the_top_from_the_clean_face_eV": {"rev-vdW-DF2": 2.6, "r²SCAN+rVV10": 2.68, "optB88-vdW": 2.4, "RPBE": 2.47, "range": "0.28 eV, 11% of their mean size (0.28 eV without RPBE)", "signs": "agree"}, "entrance": "PET-MAD pressed the molecule through the layer onto the slab and lifted it off in several ways, and DFT relaxed only the highest point of the lowest one or two, with the height of its centre held and springs that keep its bonds from stretching far, which can raise it. A point whose layer then moved by over 0.8 Å is passed over, so the easiest way in may be lower. It lay 5.7 Å from the slab, and at -0.15 eV against the free molecule in rev-vdW-DF2. So no clear barrier over the gas was seen, but the potential may hide one further in. The layer moved by up to 0.6 Å in that relaxation, so a point further in may lie higher.", "rates": {"about": "By transition-state theory, at kT/h over the highest in free energy of the top and the two sides, with no tunnelling, diffusion or count of equivalent paths. Where two fragments meet, a constant is per site, and is to be multiplied by both coverages. The adsorbate's atoms vibrate harmonically on a rigid slab, with imaginary modes and those under 50 cm⁻¹ raised to that, which understates the entropy of what is loosely bound. They leave out the layer's own vibrations and the entropy of its arrangements.", "°C": [200, 300, 400], "forward": {"rev-vdW-DF2_zero_point_change_to_the_top_eV": 0.02, "rev-vdW-DF2_prefactor_over_the_top_at_300_°C_per_s": "3.4e+12", "log10_rate_constant_per_s": {"rev-vdW-DF2": [1.9, 3.8, 5.1], "r²SCAN+rVV10": [0.8, 2.8, 4.3], "optB88-vdW": [1.3, 3.3, 4.7], "RPBE": [0.5, 2.6, 4.1], "range": [1.4, 1.2, 1.0], "range_without_RPBE": [1.1, 1.0, 0.8]}}, "backward": {"rev-vdW-DF2_zero_point_change_to_the_top_eV": -0.03, "rev-vdW-DF2_prefactor_over_the_top_at_300_°C_per_s": "7.0e+12", "log10_rate_constant_per_s": {"rev-vdW-DF2": [4.9, 6.3, 7.3], "r²SCAN+rVV10": [5.7, 7.0, 7.9], "optB88-vdW": [5.6, 6.9, 7.8], "RPBE": [3.9, 5.5, 6.7], "range": [1.8, 1.5, 1.2], "range_without_RPBE": [0.8, 0.7, 0.6]}}, "from_the_gas": {"about": "Of an ideal gas that is trapped at every collision, and then either leaves or takes this step, on 15 sites a nm². It assumes a free way to where the path begins, which may be a ready hole in the layer, so the real chance may be orders of magnitude lower.", "collisions_per_site_and_s_at_10_Pa": [8400.0, 7600.0, 7000.0], "log10_chance_per_collision_if_the_way_in_is_free": {"rev-vdW-DF2": [-2.6, -3.4, -3.9], "r²SCAN+rVV10": [0.0, -0.4, -1.2], "optB88-vdW": [-3.5, -4.2, -4.6], "RPBE": [-16.2, -14.6, -13.5], "range": [16.2, 14.2, 12.3], "range_without_RPBE": [3.5, 3.8, 3.4]}}}, "in_rev-vdW-DF2": {"apart": {"Si3H8*": "Si to 1 Co; H to 1 Co (×3); Si to 1 Co and 1 Si (×2)", "SiH3SiH2*": "Si to 2 Co and 2 Si; H to 1 Co (×2); Si to 1 Co and 1 Si", "SiH3*": "Si to 2 Co and 2 Si; H to 1 Co"}, "along_the_path": {"before": {"eV_against_the_top_on_the_structures_mesh": -0.72, "parting_Si5–Si8_Å": 2.64, "bonded": "Si to 1 Co; H to 1 Co (×3); Si to 1 Co and 1 Si (×2)"}, "top": {"eV_against_the_top_on_the_structures_mesh": 0.0, "parting_Si5–Si8_Å": 3.75, "bonded": "Si to 1 Co; H to 1 Co (×3); Si to 1 Co and 2 Si; Si to 1 Co and 1 Si"}, "after": {"eV_against_the_top_on_the_structures_mesh": -0.04, "parting_Si5–Si8_Å": 4.06, "bonded": "Si to 1 Co; H to 1 Co (×3); Si to 1 Co and 2 Si; Si to 1 Co and 1 Si"}}, "at_the_top": {"bonds_to_the_slab_Å": {"Si1–Co(s)": [2.28], "H4–Co(s)": [1.51], "Si5–Co(s)": [2.18], "Si5–Si(s)": [2.52, 2.84], "H7–Co(s)": [1.51], "Si8–Si(s)": [2.31], "Si8–Co(s)": [2.37], "H11–Co(s)": [1.59]}, "own_bonds_Å": {"Si1–H2": 1.51, "Si1–H3": 1.5, "Si1–H4": 1.83, "Si1–Si5": 2.35, "Si5–H6": 1.51, "Si5–H7": 1.9, "Si8–H9": 1.49, "Si8–H10": 1.5, "Si8–H11": 1.66}, "bader_charge_e": -0.01, "bader_charges_e": {"Si1": 1.7, "Si5": 0.86, "Si8": 1.64}, "work_function_eV": {"the_layer_alone": 3.63, "with_it": 3.61}, "wavenumbers_cm-1": "48i 128 151 176 191 253 305 309 359 394 435 456 484 490 493 574 578 659 672 699 752 810 868 921 1258 1622 1865 1877 2052 2069 2106 2135 2159", "to_the_nearest_spectators_Å": ["H9–O(l) 2.67", "Si5–H(l) 3.00", "Si1–O(l) 3.09"], "structure_Å": "Si1 0.00 0.00 1.92; H2 -0.92 0.62 2.93; H3 0.80 -1.02 2.67; H4 -1.32 -1.08 1.26; Si5 1.80 1.49 1.65; H6 2.20 1.91 3.04; H7 2.58 3.15 1.15; Si8 -0.36 4.56 1.88; H9 0.88 4.91 2.64; H10 -1.43 4.28 2.88; H11 -0.86 6.07 1.40; Co(s) -0.81 -0.68 -0.10; Si(s) 0.59 0.98 -0.87; Si(s) 3.21 0.36 -0.10; Co(s) 2.27 2.54 -0.20; Si(s) 0.07 3.42 -0.09; Co(s) -0.90 5.67 -0.14; O(l) 2.95 6.28 1.68; H(l) 4.31 0.98 3.21; O(l) -1.33 -2.34 3.43"}}, "notes": ["Some of the clean face's values are from a cell of another width."], "doubts": ["Some of these results are doubtful; see the notes after them."], "notes_on_the_results": {"doubts": ["On PET-MAD 15 of 56 starts of Si3H8* broke up, so it may split where it reaches the slab, as most of those starts put it in a ready hole in the layer. Its state is only the lowest that stayed whole.", "In rev-vdW-DF2 2 of 4 starts of Si3H8* on the clean face didn't stay as they were. The lowest of those became SiH3SiH2SiH2* + H*, 0.19 eV above the given state, which may be short-lived.", "On PET-MAD 58 of 112 starts of Si3H8* on the clean face broke up, so it may split as it lands. Its state is only the lowest that stayed whole."]}, "run_times": ["a search for a fragment's layers with the learned potential PET-MAD (268 atoms): 9,609 s on 16 vCPUs (AMD EPYC).", "anneals by molecular dynamics, and relaxations with a learned potential, and not DFT (184 atoms): 136 s on one shared H100.", "relaxations with a learned potential, and not DFT (184 atoms): 2 s on one shared H100.", "rev-vdW-DF2 relaxation of a slab in our DFT code, 4 runs (184 atoms): 421 to 984 s each on 16 vCPUs (AMD EPYC).", "rev-vdW-DF2 single point on a slab in our DFT code, with a search for lower electronic states, 4 runs (184 to 195 atoms): 63 to 2,833 s each on 16 vCPUs (AMD EPYC).", "a search for a fragment's poses with the learned potential PET-MAD (139 atoms): 1,536 s on 16 vCPUs (AMD EPYC).", "a search for a step's saddles with the learned potential PET-MAD, 2 runs (139 to 195 atoms): 2,184 to 4,985 s each on 16 vCPUs (AMD EPYC).", "a search for a fragment's poses among spectators with the learned potential PET-MAD (195 atoms): 2,697 s on 16 vCPUs (AMD EPYC).", "rev-vdW-DF2 search for a saddle and its ends in our DFT code, with the learned potential PET-MAD choosing the steps (195 atoms): 3,596 s on 16 vCPUs (AMD EPYC).", "r²SCAN+rVV10 single point on a slab in our DFT code, with a search for lower electronic states, 2 runs (184 to 195 atoms): 225 to 249 s each on 16 vCPUs (AMD EPYC).", "optB88-vdW single point on a slab in our DFT code, with a search for lower electronic states, 2 runs (184 to 195 atoms): 78 to 89 s each on 16 vCPUs (AMD EPYC).", "RPBE single point on a slab in our DFT code, with a search for lower electronic states, 2 runs (184 to 195 atoms): 103 to 141 s each on 16 vCPUs (Intel Xeon).", "rev-vdW-DF2 force constants of an adsorbate by finite differences in our DFT code, 2 runs (195 atoms): 931 to 1,194 s each on 16 vCPUs (AMD EPYC)."]}